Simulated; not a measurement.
{"formula": "GdAl2", "space_group": "Fd-3m", "property": "orbital make-up of the electronic states", "method": {"name": "r²SCAN, with Löwdin's projections of the states", "program": "our DFT code", "known_error": "In our tests on 61 crystals, our DFT code and VASP agreed within 0.05 eV on a centre and 1 point on a share nine times in ten, but another choice of orbitals often changes a share by 10 to 60% of itself, and typically moves a centre by 0.1 eV, or by 0.3 for an early metal's d and 0.7 for a metal's p."}, "notes": ["Our DFT code projects the states on free atoms' orbitals, made orthogonal by Löwdin's method, and our own script averages over energy, so counts and shares are approximate.", "A shell's centre is the mean energy of the middle 80% of its filled states, over all its element's atoms, and its marks are the means around their 10% and 90% points. Its count includes its share of the bonds, so a formally empty shell has one too.", "r²SCAN puts Gd's filled 4f states about 3 eV too high, and its empty ones too low.", "Energies are from the Fermi level, and states are counted down to −12 eV, or −17 for Gd 5d and Al 3p. A shell may have gaps between its marks, so its centre is a mean and needn't be a level. Weight in a distant band can pull a mark far out, and the centre too.", "Densities of states are of both spins, and are converged to about 5%, except beside narrow peaks and in dips. Those at the Fermi level are averaged over about 0.1 eV, so beside a steep edge they take in its tail.", "The rest of the states lies in shells that aren't named, such as most elements' outer s, or in no orbital, as between the atoms. Most metals' empty p shells aren't projected on, so their neighbours' counts and shares take in part of that weight.", "The d shell of Gd is wide enough to take in part of the neighbours' states, so its weight in the filled states and at the Fermi level can be too high.", "These states are calculated without spin–orbit coupling, which would split Gd 4f.", "The remaining notes are on the crystal's structure and ground state.", "r²SCAN can choose the wrong magnetic order in a metal."], "structure": {"origin_choice": 2, "cell": {"a": 7.889}, "sites": [["Gd", "8a", 0.125, 0.125, 0.125], ["Al", "16d", 0.5, 0.5, 0.5]], "relaxed_in": "r²SCAN", "starting_structure": "a calculated one from the Materials Project"}, "values": {"filled_shells": {"Gd 5d": {"electrons_per_atom": 2.3, "centre_eV": -1.99, "lower_mark_eV": -5.4, "upper_mark_eV": -0.4}, "Gd 4f": {"electrons_per_atom": 7.0, "centre_eV": -5.23, "lower_mark_eV": -5.3, "upper_mark_eV": -5.2}, "Al 3p": {"electrons_per_atom": 2.2, "centre_eV": -3.14, "lower_mark_eV": -7.1, "upper_mark_eV": -0.8}}, "states_at_the_fermi_level_per_eV_per_atom": 0.34, "mean_states_per_eV_per_atom_in_ranges_from_the_fermi_level": {"−1.5 to 0 eV": 0.5, "−0.3 to 0 eV": 0.33, "0 to 0.3 eV": 0.54, "0 to 1.5 eV": 0.53}, "shares_at_the_fermi_level_percent": {"Gd 5d": 56, "Al 3p": 29, "Gd 4f": 3, "the rest": 12}, "states_at_the_fermi_level_per_eV_per_atom_of_its_element": {"Gd 5d": 0.57, "Gd 4f": 0.029, "Al 3p": 0.15}}, "ground_state": {"method": "r²SCAN", "program": "our DFT code", "energy_above_hull_meV_per_atom": 0, "magnetic_order": "ferromagnetic"}, "notes_on_the_results": {"notes": ["Within 1.5 eV of the Fermi level the density of states, per eV and atom and averaged over about 0.1 eV, is highest (1.09) at the upper end of that range. Within 1.5 eV of the Fermi level it is lowest (0.21) at +0.50 eV."]}, "run_times": {"this_property": ["Our DFT code, r²SCAN single point with density of states (6 atoms, 8×8×8 k-mesh, 15×15×15 k-mesh for the density of states, spin-polarised): 11 s on 16 vCPUs (AMD EPYC)."]}}